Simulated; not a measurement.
{"formula": "CrO2", "space_group": "P4_2/mnm", "property": "relaxed structure and ground state", "method": {"name": "revPBE", "program": "dft", "in_general": "The crystal is relaxed with density functional theory in a plane-wave PAW code, using revPBE, a GGA functional, with spin. DFT starts from a learned potential's guess (PET-MAD or PET-OMat) where that lies near the starting structure, and from the starting structure too where the guess goes far. A few collinear magnetic orders are tried wherever a moment survives, and the relaxation keeps the starting symmetry unless such an order lowers it. All this is at 0 K, for perfectly ordered crystals, without zero-point energy, spin–orbit coupling, a Hubbard U or long-range dispersion forces.", "caveats": ["The ground state's runs didn't search the filling of the open d or f shell, so a state of lower energy, perhaps with a gap, may have been missed."]}, "structure": {"cell": {"a": 4.474, "c": 2.937}, "sites": [["Cr", "2a", 0, 0, 0], ["O", "4f", 0.3039, 0.3039, 0]], "relaxed_in": "revPBE", "starting_structure": "a measured one from the Crystallography Open Database", "before_relaxation": {"space_group": "P4_2/mnm", "cell": {"a": 4.421, "c": 2.917}, "sites": [["Cr", "2a", 0, 0, 0], ["O", "4f", 0.301, 0.301, 0]]}}, "values": {"volume_Å3_per_atom": 9.8, "density_g_per_cm3": 4.74, "formation_energy_eV_per_atom": -1.75, "band_gap_eV": 0.0, "magnetic_order": "ferromagnetic", "net_spin_moment_μB_per_formula_unit": 2.0, "largest_atomic_spin_moment_μB": 1.79}, "measured": ["Measured at an unlisted temperature: a = 4.421 Å and c = 2.917 Å (Baur and Khan, Acta Crystallographica B, 1971; COD 9007540). The relaxed volume is 3.1% larger. In the measured cell, the relaxed fractional coordinates put every atom within 0.02 Å of its measured place."], "notes_on_the_results": {"notes": ["Relaxed CrO₂: space group P4_2/mnm, 6 atoms in the primitive cell, 9.80 Å³ per atom, 4.74 g/cm³", "Neighbours: Cr has 6 O at 1.92 Å [CrO₆ octahedron, angles 80 to 100°]. O has 3 Cr at 1.92 Å. The shortest Cr–Cr distance is 2.94 Å.", "Formation energy: −1.750 eV per atom, from antiferromagnetic bcc Cr (space group Im-3m) and O₂ molecules.", "Magnetism: ferromagnetic, with a net moment of 2.00 μB per formula unit (μ₀M = 0.793 T). The moments within atomic spheres, whose radii are about 0.4 of each atom's shortest bond and so grow with it, are Cr 1.79, O −0.09 μB.", "This is the lowest state found from 16 collinear starts. On the structure relaxed from parallel spins, rougher runs with fewer k-points give the states these energies in meV per Cr, by the share of Cr–Cr pairs that are opposed: parallel, 0; none at 2.94 Å, 1/4 at 3.49 Å and half at 4.47 Å, +33; none at 2.94 Å, half at 3.49 Å and half at 4.47 Å, +61; half at 2.94 Å, 1/4 at 3.49 Å and none at 4.47 Å, +65; all at 2.94 Å, half at 3.49 Å and half at 4.47 Å, +146. With each relaxed and with the full k-points, the best other state lies 34 meV per Cr higher. The best other state turns over less often than the simplest orders do, as with two layers up and two down, or unevenly, as with one spin in four. The lowest of those simplest orders lies at +112 meV per Cr with the full k-points. The list leaves out further states, from +113 up.", "Band gap (revPBE): none, so it is a metal. Its electrons could fill whole bands, but these overlap the next by at least 1.05 eV. The density of states at the Fermi level, averaged over about 0.1 eV, is 0.20 per eV per atom. Its spin polarisation is 100%, in favour of the majority spin. It is a half-metal: the minority spin has a gap of 1.77 eV, with the Fermi level 0.93 eV above the gap's lower edge."]}, "run_times": {"this_calculation": ["revPBE single point, 23 runs: from 1 s (6 atoms, 300 k-points, light settings) to 13 s (6 atoms, 1,408 k-points, spin-polarised) on 4 vCPUs, summing to 2.2 min.", "revPBE single point, 3 runs (spin-polarised): from 11 s (12 atoms, 780 k-points) to 13 s (12 atoms, 756 k-points) on 16 vCPUs, summing to 36 s.", "revPBE relaxation (6 atoms, 648 k-points, spin-polarised, 5 steps): 14 s on 4 vCPUs (AMD EPYC).", "revPBE relaxation, 4 runs (spin-polarised): from 16 s (12 atoms, 780 k-points, 4 steps) to 57 s (24 atoms, 180 k-points, 7 steps) on 16 vCPUs, summing to 2.0 min.", "revPBE single point with band energies, 2 runs (6 atoms, 1,408 k-points, spin-polarised): 11 s (bands at 14 k-points) and 22 s (bands at 333 k-points) on 4 vCPUs (AMD EPYC).", "Together these used 54 vCPU-minutes."]}}